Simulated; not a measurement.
{"formula": "Gd3NiAlS7", "space_group": "P6_3", "property": "refractive index and optical absorption", "method": {"name": "r²SCAN by independent particles, moved to HSE06's gap, without excitons, local fields, phonons or spin–orbit coupling", "program": "dft", "known_error": "We have no test on magnets, and in our tests on 54 other crystals with direct gaps over 1.2 eV, it missed the refractive index measured below the gap by 3% on average."}, "notes": ["In a magnet one shift for all transitions is crude, and those within an ion's own shell, which colour many such crystals, are missing. r²SCAN misplaces the f levels of Gd, so the transitions from or to them are unreliable.", "HSE06 can open a false gap in a magnetic chalcogenide, pnictide or intermetallic compound of V, Cr, Fe, Co or Ni that is really a metal, or make a real gap far too wide: in one of our tests three times the measured one.", "The onsets share the error of HSE06's gap. In our tests on 44 magnetic insulators of 3d metals, HSE06 missed the measured gap, mostly an edge of absorption, by 0.7 eV on average, and was usually too wide.", "The remaining notes are on the crystal's structure and ground state.", "r²SCAN can choose the wrong magnetic order, or give one to a crystal that really has none."], "caution": "The crystal's structure or ground state is in some doubt; see the notes after the results.", "structure": {"cell": {"a": 9.657, "c": 6.162}, "sites": [["Gd", "6c", 0.1553, 0.3765, 0], ["Ni", "2a", 0, 0, 0.3317], ["Al", "2b", "1/3", "2/3", 0.4248], ["S", "2b", "1/3", "2/3", 0.7862], ["S", "6c", 0.0912, 0.5686, 0.274], ["S", "6c", 0.0988, 0.2296, 0.5916]], "relaxed_in": "r²SCAN", "starting_structure": "a calculated one from the Open Quantum Materials Database"}, "values": {"refractive_index_at_long_wavelengths": 2.48, "electronic_permittivity": 6.15, "refractive_index_at_589_nm": 2.61, "refractive_index_at_589_nm_by_polarisation": {"across c": 2.59, "along c": 2.64}, "birefringence_at_long_wavelengths": 0.025, "birefringence_at_589_nm": 0.049, "abbe_number": 13, "onset_of_direct_absorption_at_1_per_μm_eV": 3.01, "onset_above_band_gap_eV": 0.11, "onset_of_direct_absorption_at_10_per_μm_eV": 3.09, "direct_absorption_at_589_nm_per_μm": 0, "efficiency_of_an_ideal_solar_cell_0.5_μm_thick_by_direct_absorption_percent": 4.3}, "ground_state": {"method": "r²SCAN", "program": "dft", "energy_above_hull_meV_per_atom": 0, "magnetic_order": "antiferromagnetic"}, "notes_on_the_results": {"notes": ["Every transition is moved up by 1.31 eV, which makes the least direct gap 2.98 eV, as in HSE06. The band gap in HSE06 is 2.90 eV, and without phonons nothing is absorbed between the two.", "The transition across r²SCAN's least direct gap is weak: its Kane energy 2|p|²/m is 0.01 eV, as a mean over polarisations (0.02 across c and 0.00 along c). The first transition at that point whose mean Kane energy is 1 eV or more lies 2.08 eV higher.", "The polarisations' onsets lie close together: their spread, from where one reaches 1 per μm to where all do, is 0.02 eV.", "Up to 10 eV, the mean ε₂, smoothed by 0.1 eV, has peaks of 1.6 at 3.2 eV, 3.4 at 4.0 eV and 8.9 at 7.8 eV.", "Sunlight (AM1.5G) offers 2.4 mA/cm² above the band gap of 2.90 eV, of which a film 500 nm thick on a mirror, with no reflection at its front, absorbs 1.8 by direct transitions. With only the radiative loss of a perfect absorber with that gap, a film's efficiency would be 4.3%.", "The remaining notes are on the crystal's structure and ground state.", "Without a U, the gap in r²SCAN of a compound with moments on an open d shell can be several times too narrow."]}, "run_times": {"this_property": ["HSE06 single point with band energies (48 atoms, 6 k-points, bands at 7 k-points, spin-polarised): 3.8 min on 32 vCPUs (AMD EPYC).", "r²SCAN single point with independent-particle optics (48 atoms, 48 k-points, 352 empty bands, k·p interpolation between the k-points, spin-polarised): 1.7 h on 32 vCPUs (AMD EPYC).", "r²SCAN single point with independent-particle optics (48 atoms, 48 k-points, 1 k-point for the optics, 241 empty bands, spin-polarised): 17 min on 16 vCPUs (AMD EPYC).", "Together these used 61 vCPU-hours."]}}